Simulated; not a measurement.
{"formula": "Mg5InGa", "space_group": "C2/c", "property": "relaxed structure and formation energy", "method": {"name": "r²SCAN", "program": "dft", "known_error": "On alloys and other crystals with few anions or none in our tests, it missed measured formation enthalpies by 0.05 eV per atom and volumes by 1.5% on average. Its competing phases and elements may have used any of our builds. Put on one zero, their energies agreed within 0.13 meV per atom in nine of ten, but about one magnetic run in fifty ended in another state."}, "notes": ["A learned potential took the relaxation's first steps, and DFT finished it. No distortion of lower symmetry was looked for, except any that an order of spins or orbitals brings, so the crystal may be unstable against one.", "The hull is built from a list of measured and predicted phases of these elements, in the same method. Most of those were relaxed by a learned potential and then loosely by DFT, which in a few left the potential's cell as it was.", "The states at the Fermi level are averaged over about 0.1 eV.", "A label such as Mg1 counts that element's sites, in the structure's order.", "The formation energy is relative to hcp Mg, tetragonal In and α-Ga.", "Our list of phases has no other structure of this formula, so none was compared."], "values": {"formation_energy_eV_per_atom": -0.039, "energy_above_hull_meV_per_atom": 93, "cohesive_energy_eV_per_atom": 2.01, "band_gap_eV": 0.0, "states_at_fermi_level_per_eV_per_atom": 0.33, "unenhanced_sommerfeld_coefficient_mJ_per_K2_per_mol_of_atoms": 0.78, "density_g_per_cm3": 3.31, "volume_Å3_per_atom": 21.96, "magnetic_order": "none", "dimensions_of_bonding": 3, "is_polar": false, "nearest_neighbours_Å": {"Mg–Ga": 2.79, "Mg–In": 2.83}, "neighbours": {"Mg1": "1 Ga at 2.79 Å, 2 In at 2.83 Å and 8 Mg at 2.99 to 3.27 Å", "Mg2": "2 Ga at 2.86 and 2.97 Å, 8 Mg at 2.91 to 3.37 Å and 2 In at 3.02 and 3.36 Å [distorted anticuboctahedron]", "Mg3": "2 Ga at 2.94 and 3.16 Å, 8 Mg at 2.99 to 3.37 Å and 3 In (1 at 3.05, 1 at 3.47 and 1 at 3.66 Å)", "In": "12 Mg at 2.83 to 3.66 Å", "Ga": "9 Mg at 2.79 to 3.16 Å"}, "shortest_distances_of_other_pairs_Å": {"In–Ga": 3.96}, "lowest_mixture_of_other_formulas": [{"formula": "Mg5Ga2", "space_group": "Ibam", "share_of_atoms": 0.4, "formation_energy_eV_per_atom": -0.142, "structure_is_from": "the Materials Project"}, {"formula": "Mg3In", "space_group": "Pm-3m", "share_of_atoms": 0.343, "formation_energy_eV_per_atom": -0.111, "structure_is_from": "the Materials Project"}, {"formula": "Mg6In2Ga", "space_group": "P-62m", "share_of_atoms": 0.257, "formation_energy_eV_per_atom": -0.145, "structure_is_from": "Alexandria"}], "energy_above_that_mixture_meV_per_atom": 93}, "structure": {"cell": {"a": 7.81, "b": 8.174, "c": 10.099, "beta": 107.5}, "sites": [["Mg", "4e", 0, 0.1572, 0.25], ["Mg", "8f", 0.1118, 0.3545, 0.5326], ["Mg", "8f", 0.2008, 0.1954, 0.8367], ["In", "4a", 0, 0, 0], ["Ga", "4e", 0, 0.4985, 0.25]], "relaxed_in": "r²SCAN", "before_relaxation": {"source": "a calculated one from the Alexandria database", "space_group": "C2/c", "cell": {"a": 7.864, "b": 8.379, "c": 10.076, "beta": 108.34}, "sites": [["Mg", "4e", 0, 0.1608, 0.25], ["Mg", "8f", 0.1117, 0.3546, 0.5322], ["Mg", "8f", 0.2019, 0.1914, 0.8351], ["In", "4a", 0, 0, 0], ["Ga", "4e", 0, 0.5018, 0.25]]}}, "notes_on_the_results": {"notes": ["No moments survive from a start with parallel spins."]}, "run_times": {"relaxation_and_ground_state": ["The learned potential PET-MAD, first guess at the structure, which DFT may not use (14 atoms): 12 s on 4 vCPUs (AMD EPYC).", "r²SCAN single point, 2 runs (14 atoms): 14 s (120 k-points, light settings) and 26 s (30 k-points, spin-polarised) on 4 vCPUs (Intel Xeon).", "r²SCAN single point, 2 runs (14 atoms): 12 s (300 k-points) and 16 s (120 k-points, spin-polarised, light settings) on 16 vCPUs (Intel Xeon).", "r²SCAN relaxation, 2 runs (14 atoms): 24 s (300 k-points, 6 steps) and 51 s (147 k-points, 5 steps) on 16 vCPUs (Intel Xeon).", "r²SCAN single point with band energies (14 atoms, 144 k-points, bands at 216 k-points): 71 s on 16 vCPUs (Intel Xeon).", "Together these used 50 vCPU-minutes."]}}